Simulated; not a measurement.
{"formula": "Cu2ZrSeS2", "space_group": "C2/m", "property": "spin–orbit splittings at the band edges", "method": {"name": "r²SCAN with spin–orbit coupling", "program": "dft", "known_error": "In our tests on 11 semiconductors with no atom heavier than tellurium, r²SCAN's split-off energies were typically 5% under the measured ones (in Carrier and Wei, arXiv:cond-mat/0403409), while its gaps are usually too narrow, and its spin splittings have had only one test against measurement (Sakano et al., arXiv:1205.3005)."}, "notes": ["The bands, and so the gap, were made self-consistent with spin–orbit coupling, with no atom moved.", "The crystal has an inversion, which with time reversal keeps every level twofold, so no band's spins are split.", "Coordinates of k are in the reciprocal axes of the conventional cell.", "The remaining notes are on the crystal's structure and ground state.", "r²SCAN puts Cu's and Ag's filled d levels too high, so such a compound's gap is typically 0.6 to 1.1 eV too narrow, and can close."], "structure": {"cell": {"a": 18.874, "b": 3.809, "c": 6.8, "beta": 98.13}, "sites": [["Cu", "4i", 0.0443, 0, 0.1711], ["Cu", "4i", 0.2931, 0, 0.5617], ["Zr", "4i", 0.3563, 0, 0.9635], ["Se", "4i", 0.2463, 0, 0.2177], ["S", "4i", 0.0801, 0, 0.8468], ["S", "4i", 0.4136, 0, 0.6633]], "relaxed_in": "r²SCAN", "starting_structure": "a calculated one from the Open Quantum Materials Database"}, "values": {"r²SCAN_gap_without_the_coupling_eV": 0.69, "r²SCAN_gap_with_the_coupling_eV": 0.67, "valence_top_at": "Γ", "conduction_bottom_at": "zone-boundary point k = (0, 0, 0.5)", "valence_spin_splitting_meV": 0, "valence_spin_splitting_coefficient_α_eV_Å": 0, "conduction_spin_splitting_meV": 0, "conduction_spin_splitting_coefficient_α_eV_Å": 0}, "ground_state": {"method": "r²SCAN", "program": "dft", "energy_above_hull_meV_per_atom": 2, "magnetic_order": "none"}, "notes_on_the_results": {"notes": ["Without the coupling, neither edge is a threefold level that lies clear of the other bands, so no split-off energy is given."]}, "run_times": {"this_property": ["r²SCAN+SOC single point with band energies (12 atoms, 80 k-points, with a search for the band edges over many further k-points): 15 s on 16 vCPUs (AMD EPYC)."]}}